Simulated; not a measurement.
{"formula": "Cr2SnGeO8", "space_group": "C2/m", "property": "Mössbauer parameters", "of": {"nucleus": "119Sn"}, "method": {"name": "r²SCAN", "program": "dft", "known_error": "In our tests its isomer shifts missed 27 measured ones by 0.12 mm/s on average, and its splittings were typically a quarter off, and too large for tin(II)."}, "notes": ["The parameters are for atoms at rest. Velocities are for the γ ray of 23.87 keV. They are calculated without the U, on the structure and in the magnetic order that r²SCAN+U gave. The splitting has the sign of eQVzz, for the excited level's tabulated quadrupole moment Q of −132 mb (Stone, IAEA, INDC(NDS)-0833, 2021).", "The hyperfine field rests on the calculated magnetic order, leaves out its orbital and dipolar parts, and isn't given as a value. At Sb in Pd₂MnSb it was 15% too large (Phys. Rev. C 13, OSTI 7362589).", "The isomer shift is against CaSnO₃ or SnO₂, from the density at the nucleus by a straight line that is fitted to the measured shifts of 27 sites. How well it ranks similar crystals hasn't been tested.", "Spin–orbit coupling is left out, which can move the gradients at and beside Sn. In our tests it moved some heavy elements' by next to nothing, and Bi's in Bi₂Se₃ by over half.", "The gradients are those of the magnetic state, whose order, uneven filling of the orbitals or slight distortion can give a site a gradient or an asymmetry that the structure's symmetry forbids.", "Where the asymmetry is near 1, the signs and Vzz's axis say little.", "The remaining notes are on the crystal's structure and ground state.", "r²SCAN+U can choose the wrong magnetic order, or give one to a crystal that really has none.", "With a U, an order of the d orbitals can distort a crystal far more than it really does."], "caution": "The crystal's structure or ground state is in some doubt; see the notes after the results.", "values": {"sites": {"Sn": {"isomer_shift_mm_per_s": 0.1, "quadrupole_splitting_mm_per_s": -0.64, "Vzz_1e21_V_per_m2": 6.88, "asymmetry": 0.91, "Vzz_axis": "along b", "contact_hyperfine_field_T": null}}}, "structure": {"cell": {"a": 6.426, "b": 6.365, "c": 5.957, "beta": 91.42}, "sites": [["Cr", "4i", 0.4983, 0, 0.7432], ["Sn", "2a", 0, 0, 0], ["Ge", "2c", 0, 0, 0.5], ["O", "4i", 0.3057, 0, 0.5053], ["O", "4i", 0.3175, 0, 0.0054], ["O", "8j", 0.0008, 0.1981, 0.7323]], "relaxed_in": "r²SCAN+U (U = 1 eV on Cr)", "starting_structure": "a calculated one from the Alexandria database"}, "ground_state": {"method": "r²SCAN+U", "program": "dft", "energy_above_hull_meV_per_atom": 65, "magnetic_order": "ferromagnetic"}, "notes_on_the_results": {"notes": ["At Sn the calculation gives a contact hyperfine field of +23.5 T, counted as positive along the crystal's net spin moment.", "By Löwdin's projections, Sn's valence shell holds 0.80 s and 1.44 p electrons, of which the p orbital along the axis of Vzz holds 0.46 electrons, and the two across it 0.49 each on average. These counts move charge from anions to cations, so they compare only between sites with like neighbours, and to about 0.03 electron. In our tests an imbalance of under 0.2 electron followed the gradient poorly. In a few test crystals an s electron was worth about +3.6 mm/s of shift, and a p electron −0.4.", "The remaining notes are on the crystal's structure and ground state.", "The crystal's relaxation began in space group Cmmm with 12 atoms in the primitive cell, and didn't keep that symmetry.", "The gap depends on the magnetic order: on the k-points of the final runs in r²SCAN+U, an order with opposed spins at +4.6 meV per Cr has a gap about 0.3 eV wider than the given order's.", "The electrons with a U may settle in several states, and this is the lowest that a search found in this cell.", "In our tests on oxides of tetravalent or pentavalent Cr, so narrow a gap in r²SCAN with a U was typically a quarter of HSE06's. So it may be several times too narrow, though the only one that we could set against measurement was too wide."]}, "run_times": {"this_property": ["r²SCAN single point (12 atoms, 75 k-points, spin-polarised): 20 s on 4 vCPUs (AMD EPYC).", "r²SCAN single point, 3 runs (12 atoms, spin-polarised): from 21 s (320 k-points) to 42 s (720 k-points) on 16 vCPUs (AMD EPYC), summing to 1.7 min.", "r²SCAN single point with electric field gradients, 2 runs (12 atoms, spin-polarised): 35 s (720 k-points) and 72 s (1,575 k-points) on 16 vCPUs (AMD EPYC).", "Together these used 57 vCPU-minutes."]}}